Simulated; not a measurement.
{"formula": "Np(BH4)3", "space_group": "Fm-3c", "property": "band gap", "method": {"name": "HSE06, without phonons or spin–orbit coupling", "program": "dft", "known_error": "We have no test on such magnets, and in our tests on four magnetic dioxides of actinides HSE06 missed the measured gap by 0.3 eV on average."}, "notes": ["Spin–orbit coupling, which is left out, splits a partly filled f shell, and may change this gap markedly.", "The remaining notes are on the crystal's structure and ground state.", "A partly filled 5f shell has several states in r²SCAN, and a calculation can end in one that is up to 0.1 eV per atom above the lowest, with another gap and another ranking of the magnetic orders.", "The ground state's moments on neptunium are the spins alone, without the orbital moments that spin–orbit coupling brings. The real moments on neptunium, and their order, may be quite different, or they may vanish.", "r²SCAN puts the filled 5f levels of neptunium too high and the empty ones too low, so the real gap may be much wider than r²SCAN's.", "r²SCAN can choose the wrong magnetic order, or give one to a crystal that really has none."], "structure": {"cell": {"a": 11.307}, "sites": [["Np", "8b", 0, 0, 0], ["B", "24c", 0.25, 0, 0], ["H", "96i", 0, 0.0902, 0.1895]], "relaxed_in": "r²SCAN", "starting_structure": "a calculated one from the Alexandria database"}, "values": {"band_gap_eV": 3.47, "gap_type": "direct", "valence_top_at": "Γ", "conduction_bottom_at": "Γ", "least_direct_gap_eV": 3.47, "band_gap_with_spin_orbit_eV": null}, "ground_state": {"method": "r²SCAN", "program": "dft", "energy_above_hull_meV_per_atom": 0, "band_gap_eV": 2.14, "band_gap_with_spin_orbit_eV": 1.87, "magnetic_order": "ferromagnetic"}, "notes_on_the_results": {"notes": ["Both edges belong to the majority spin.", "HSE06 with spin–orbit coupling isn't set up here for magnets. The change that the coupling makes in r²SCAN would leave a gap of 3.20 eV, but what it does to this partly filled shell there needn't hold in HSE06."]}, "run_times": {"this_property": ["HSE06 single point with band energies, 2 runs (32 atoms, 3×3×3 k-mesh, bands at 4 k-points, spin-polarised): 94 s to 1.9 min each on 16 vCPUs.", "PBEsol+U single point, 2 runs (32 atoms, 2×2×2 k-mesh, spin-polarised): 9 to 10 s each on 4 vCPUs (Intel Xeon).", "PBEsol+U search for the lowest filling of the orbitals (32 atoms, 2×2×2 k-mesh, spin-polarised, light settings): 8 s on 4 vCPUs (Intel Xeon).", "Together these used 57 vCPU-minutes."]}}